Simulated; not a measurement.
{"formula": "La3Cu2Sn2", "space_group": "Immm", "property": "magnetic moments under pressure", "method": {"name": "r²SCAN, from cells of slightly less and more volume with the shape and atoms relaxed, at 0 K", "program": "dft", "known_error": "In our tests of r²SCAN on three strongly magnetic metals, the net moment's fall with pressure was within 12% of the measured one in two of them, but three times too small in YFe₂, and in 29 crystals whose d ln m/d ln V was 1 or more, another meta-GGA found no magnetic order in half, and typically differed by a factor of two in the rest."}, "notes": ["The values leave out spin–orbit coupling."], "caution": "The crystal's structure or ground state is in some doubt; see the notes after the results.", "structure": {"cell": {"a": 4.463, "b": 4.538, "c": 19.081}, "sites": [["La", "2a", 0, 0, 0], ["La", "4j", 0.5, 0, 0.3185], ["Cu", "4i", 0, 0, 0.4371], ["Sn", "4j", 0.5, 0, 0.1379]], "relaxed_in": "r²SCAN", "starting_structure": "a calculated one from the Alexandria database"}, "values": {"log_moment_slope_with_log_volume": -1.47, "hydrostatic_bulk_modulus_GPa": 59.6}, "ground_state": {"method": "r²SCAN", "program": "dft", "energy_above_hull_meV_per_atom": 58, "magnetic_order": "ferromagnetic", "kind_of_order_is_decided_in_this_method": false}, "notes_on_the_results": {"notes": ["With 2% less and more volume (steps of 0.02 in ln V), and the shape and atoms relaxed, in the same magnetic order, the pressure changes by +1.24 and −1.14 GPa, which is a bulk modulus of 59.6 GPa. Each 1% of volume changes a by 0.48%, b by 0.32% and c by 0.21%.", "The integral of the spin density's size, which is 0.14 μB per atom, changes by +3.05% when squeezed and by −2.83% when stretched, so d ln m/d ln V is −1.47. The net moment changes by +0.021 and −0.017 μB per formula unit.", "The remaining notes are on the crystal's structure and ground state.", "DFT often gives a metal weak moments that the real one lacks, so this one's may not be real."]}, "run_times": {"this_property": ["r²SCAN relaxation in a fixed cell, 4 runs (7 atoms, 512 k-points, spin-polarised): from 3.7 min (3 steps) to 5.4 min (4 steps) on 4 vCPUs (Intel Xeon), summing to 19 min.", "r²SCAN relaxation in a fixed cell, 2 runs (7 atoms, 512 k-points, spin-polarised, 2 steps): 31 to 34 s each on 16 vCPUs (AMD EPYC).", "Together these used 94 vCPU-minutes."]}}